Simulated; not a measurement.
{"formula": "NaBH4", "space_group": "P4_2/nmc", "property": "elastic stiffness", "method": {"name": "r²SCAN, from the stresses under strains of about 1% with the atoms relaxed, at 0 K", "program": "dft", "known_error": "In our tests of r²SCAN on semiconductors and insulators without moments, the bulk modulus was typically 6% from the measured one (167 crystals), and the shear modulus 4%, mostly too high (57)."}, "notes": ["The constants are the independent ones, in Voigt's notation, with x along a and y in the plane of a and b.", "The first three moduli are a polycrystal's, as Hill's means of Reuss's and Voigt's bounds, and they give the sound speeds and the Debye temperature. The hydrostatic bulk modulus is a single crystal's, in the limit of zero pressure. The minimum conductivity is Cahill's estimate of what vibrations alone would carry in the same solid fully disordered, at high temperature, and isn't the crystal's.", "An elastically stable crystal can still have unstable vibrations.", "The remaining notes are on the crystal's structure and ground state.", "The gap in r²SCAN is typically 20 to 30% too narrow, by our tests."], "caution": "The crystal's structure or ground state is in some doubt; see the notes after the results.", "structure": {"origin_choice": 2, "cell": {"a": 4.294, "c": 5.803}, "sites": [["Na", "2a", 0.75, 0.25, 0.75], ["B", "2b", 0.75, 0.25, 0.25], ["H", "8g", 0.25, 0.5175, 0.6295]], "relaxed_in": "r²SCAN", "starting_structure": "a calculated one from the Materials Project"}, "values": {"bulk_modulus_GPa": 22.2, "shear_modulus_GPa": 12.2, "young_modulus_GPa": 31.0, "poisson_ratio": 0.27, "elastically_stable": true, "elastic_constants_GPa": {"C11": 44.2, "C12": 7.7, "C13": 12.0, "C33": 49.1, "C44": 9.9, "C66": 8.9}, "density_g_per_cm3": 1.17, "hydrostatic_bulk_modulus_GPa": 22.2, "bulk_modulus_bounds_GPa": [22.2, 22.3], "shear_modulus_bounds_GPa": [11.6, 12.8], "universal_anisotropy_index": 0.51, "bulk_over_shear_modulus": 1.82, "young_moduli_along_x_y_z_GPa": [40.7, 40.7, 43.6], "linear_compressibilities_along_x_y_z_per_TPa": [16.4, 16.4, 12.3], "longitudinal_sound_speed_km_per_s": 5.73, "transverse_sound_speed_km_per_s": 3.22, "mean_sound_speed_km_per_s": 3.59, "debye_temperature_K": 515, "minimum_lattice_thermal_conductivity_W_per_m_K": 1.6}, "measured": ["Measured: bulk modulus 22.2 GPa (tetragonal).", "Measured on NaBH4 (Fm-3m): density 1.07 g/cm³.", "Measured on NaBH4 (Fm-3m): density 1.08 g/cm³."], "ground_state": {"method": "r²SCAN", "program": "dft", "energy_above_hull_meV_per_atom": 0, "magnetic_order": "none"}, "notes_on_the_results": {"notes": ["The remaining notes are on the crystal's structure and ground state.", "The crystal's relaxation began in space group P-42_1c with 12 atoms in the primitive cell, and ended within 0.03 Å of the higher symmetry of space group P4_2/nmc."]}, "run_times": {"this_property": ["r²SCAN relaxation in a fixed cell for the elastic constants, 4 runs (12 atoms, 245 k-points): from 6 s (3 steps) to 10 s (5 steps) on 16 vCPUs (AMD EPYC), summing to 34 s.", "r²SCAN relaxation in a fixed cell for the elastic constants (12 atoms, 245 k-points, 1 step): 7 s on 4 vCPUs (AMD EPYC).", "Together these used 9.5 vCPU-minutes."]}}